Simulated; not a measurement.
{"formula": "Li2MgSi", "space_group": "P-43m", "property": "point defect", "of": {"defect": "interstitial Mg"}, "method": {"name": "HSE06 supercell at one k-point, with the atoms held where r²SCAN left them after a search in PBEsol, and corrected for its size", "program": "VASP 6.6.1, with our DFT code for the band gap and the permittivities, and pydefect 0.10.1 for the correction"}, "notes": ["Charges from +2 to 0 were calculated, in a supercell of 64 atoms whose images lie 11.0 Å apart. There, at one mean-value k-point, away from Γ, VASP relaxed eight defect structures with PBEsol, and then, with r²SCAN, the best at each charge that the defect held. A relaxation stops, often at its first step in the second functional, once it is predicted to gain under 4 meV more in the first or 8 meV in the second, and that gain is counted. One that runs out of steps may have up to 50 meV left. The size correction (after Kumagai and Oba) uses a static permittivity of 25, from our DFT code's perturbation theory with r²SCAN. That functional gives this crystal a direct gap of only 0.46 eV, so the permittivity is a rough one, from a coarse k-mesh that avoids the points of high symmetry.", "A shallow level's depth isn't the hybrid's own, since the model takes its mass and permittivity from the study in r²SCAN.", "The remaining notes are on the crystal's structure and ground state.", "A real form can lie above another if it is made at high pressure or temperature. DFT can also misrank two forms, as r²SCAN puts rutile above anatase, and hcp Co above bcc."], "caution": "Some of these results are doubtful; see the notes after them.", "values": {"host_band_gap_eV": 0.49, "stable_charges": [2, 1, 0], "further_charges_may_be_stable": true, "transition_levels": [{"charges": "+2/+1", "above_valence_band_eV": 0.42, "below_conduction_band_eV": 0.07, "kind": "shallow donor"}, {"charges": "+1/0", "above_valence_band_eV": 0.48, "below_conduction_band_eV": 0.02, "kind": "shallow donor"}]}, "structure": {"cell": {"a": 6.348}, "sites": [["Li", "1a", 0, 0, 0], ["Li", "3d", 0.5, 0, 0], ["Li", "4e", 0.227, 0.227, 0.227], ["Mg", "1b", 0.5, 0.5, 0.5], ["Mg", "3c", 0, 0.5, 0.5], ["Si", "4e", 0.7526, 0.7526, 0.7526]], "relaxed_in": "r²SCAN", "starting_structure": "a calculated one from the Materials Project"}, "ground_state": {"method": "r²SCAN", "program": "our DFT code", "energy_above_hull_meV_per_atom": 7, "magnetic_order": "none"}, "notes_on_the_results": {"notes": ["VASP then ran HSE06 on two of the defect's structures and on the perfect cell, with the atoms held. Those are the states that were stable in r²SCAN or might become so, and the hybrid hasn't tested any other charge. The valence-band top is the perfect cell's highest level, moved by r²SCAN's step from its k-point to the true top, and the gap of 0.5 eV is HSE06's by our DFT code.", "As the Fermi level rises through the gap, the defect's charge goes from +2 to +1, then 0. (+2/+1) is shallow: no deeper state of its electron was found, and a hydrogen-like model with a calculated band mass of 0.82 free-electron masses binds it by roughly 0.071 eV. (+1/0) is shallow: no deeper state of its electron was found, and a hydrogen-like model with a calculated band mass of 0.82 free-electron masses binds it by roughly 0.018 eV. No negative state was found to be stable in the gap.", "Counting from the valence-band top, the study from r²SCAN's energies, in the same gap, has (+2/+1) shallow, about 0.071 eV from the conduction-band bottom by a hydrogen-like model; (+1/0) shallow, about 0.018 eV from the conduction-band bottom by a hydrogen-like model.", "At a charge of +2, it has 11 Li at 2.71 to 3.26 Å and 4 Si at 2.74 to 2.76 Å, and one Li atom has moved 2.8 Å away from it.", "In HSE06 some of the charge is in a band at a charge of +1, so that state is left out.", "No run was made at a negative charge, since the search stops where PBEsol shows no level of the defect's own for more electrons, so such a state isn't ruled out.", "These further numbers aren't settled. A state at a charge of +1 isn't counted, since some of the charge is in a band. If it is counted, then by HSE06's own states, at +2 and +1, (+2/+1) lies 0.19 eV above the valence-band top. The energy of so spread an electron depends on the cell. At its one k-point, the perfect crystal's lowest empty level lies 0.27 eV above the conduction-band bottom, and the electron gains up to 0.13 eV by exchange with itself.", "Only its likeliest places were calculated, so a lower one may have been missed. At a charge of +2 it has pushed one Li so far that it may have taken that atom's site, and left that atom as the interstitial. The two may then cost less apart. Only the nearest neighbours are listed, so longer bonds may be left out.", "The remaining notes are on the crystal's structure and ground state.", "The crystal lies 7 meV per atom above another structure of this formula, one from our own calculations in space group P6_3mc.", "In r²SCAN, a gap as narrow as this crystal's is often half the real one, or less."], "on_the_method": {"known_error": "This sort of defect wasn't checked systematically, but donors' levels deeper than 0.1 eV were 0.3 eV from measured ones on average, and anion vacancies' 0.5 eV."}}, "run_times": {"this_property": ["Our DFT code, r²SCAN single point (16 atoms, 54 k-points): 8 s on 4 vCPUs (AMD EPYC).", "Our DFT code, HSE06 single point with band energies (16 atoms, 54 k-points, bands at 2 k-points): 37 s on 16 vCPUs (AMD EPYC).", "Our DFT code, r²SCAN single point with band energies (16 atoms, 5×5×5 k-mesh, bands at 4 k-points): 8 s on 4 vCPUs (AMD EPYC).", "Our DFT code, r²SCAN DFPT permittivity and Born charges with their ground state (16 atoms, 32 k-points): 2.0 min on 4 vCPUs (AMD EPYC).", "Our DFT code, r²SCAN DFPT Γ-point phonons with their ground state (16 atoms, 32 k-points): 2.8 min on 16 vCPUs (AMD EPYC).", "pydefect, finite-size charge corrections, 9 runs: 2 to 3 s each on 4 vCPUs (AMD EPYC), summing to 20 s.", "Its runs, timed or not, include those on the perfect crystal, and the semilocal search for the defect's structures."]}}